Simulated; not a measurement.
{"formula": "Ba2LuBiO6", "space_group": "R-3", "property": "orbital make-up of the electronic states", "method": {"name": "r²SCAN, with Löwdin's projections of the states", "program": "our DFT code", "known_error": "In our tests on 61 crystals, our DFT code and VASP agreed within 0.05 eV on a centre and 1 point on a share nine times in ten, but another choice of orbitals often changes a share by 10 to 60% of itself, and typically moves a centre by 0.1 eV, or by 0.3 for an early metal's d and 0.7 for a metal's p."}, "notes": ["Our DFT code projects the states on free atoms' orbitals, made orthogonal by Löwdin's method, and our own script averages over energy, so counts and shares are approximate.", "A shell's centre is the mean energy of the middle 80% of its filled states, over all its element's atoms, and its marks are the means around their 10% and 90% points. Its count includes its share of the bonds, so a formally empty shell has one too.", "What a shell has below the lowest energy that is counted, as in the 2s bands of N, O and F, is left out, so its count can be short.", "Energies are from the valence-band top, and states are counted down to −12 eV, or −17 for Ba 5p and Bi 6s. A shell may have gaps between its marks, so its centre is a mean and needn't be a level. Weight in a distant band can pull a mark far out, and the centre too.", "The shares of the highest filled and the lowest empty state are means over any states that are degenerate with them. Those within 0.3 eV can differ, since a flatter band nearby can outweigh that state.", "The rest of the states lies in shells that aren't named, such as most elements' outer s, or in no orbital, as between the atoms. Most metals' empty p shells aren't projected on, so their neighbours' counts and shares take in part of that weight.", "The empty d shell of Ba is projected on for the shares, and not for the counts.", "The d shells of Ba and Lu are wide enough to take in part of the neighbours' states, so their weight in the filled states can be too high.", "r²SCAN puts Lu's filled 4f levels too high, so their centre is too shallow, and their share of the highest filled states can be too high.", "These states are calculated without spin–orbit coupling, which would split Ba 5p, Bi 6p and Lu 4f.", "The remaining notes are on the crystal's structure and ground state.", "The gap in r²SCAN is typically 20 to 30% too narrow, by our tests."], "values": {"filled_shells": {"Ba 5p": {"electrons_per_atom": 5.9, "centre_eV": -10.61, "lower_mark_eV": -10.8, "upper_mark_eV": -10.0}, "Lu 5d": {"electrons_per_atom": 1.4, "centre_eV": -2.35, "lower_mark_eV": -6.6, "upper_mark_eV": -1.3}, "Lu 4f": {"electrons_per_atom": 14.0, "centre_eV": -1.5, "lower_mark_eV": -1.9, "upper_mark_eV": -0.8}, "Bi 6s": {"electrons_per_atom": 0.9, "centre_eV": -8.44, "lower_mark_eV": -8.6, "upper_mark_eV": -8.3}, "Bi 6p": {"electrons_per_atom": 1.1, "centre_eV": -3.85, "lower_mark_eV": -4.3, "upper_mark_eV": -2.8}, "O 2p": {"electrons_per_atom": 5.1, "centre_eV": -1.6, "lower_mark_eV": -4.1, "upper_mark_eV": -0.4}}, "shares_within_0.3_eV_of_the_valence_band_top_percent": {"O 2p": 83, "Lu 4f": 13, "Ba 5d": 1, "the rest": 2}, "shares_within_0.3_eV_of_the_conduction_band_bottom_percent": {"O 2p": 45, "Bi 6s": 28, "Lu 5d": 2, "the rest": 25}, "shares_of_the_highest_filled_state_percent": {"O 2p": 80, "Lu 4f": 17, "the rest": 2}, "shares_of_the_lowest_empty_state_percent": {"O 2p": 42, "Bi 6s": 28, "the rest": 30}}, "structure": {"cell": {"a": 6.038, "c": 14.723}, "sites": [["Ba", "6c", 0, 0, 0.2502], ["Lu", "3a", 0, 0, 0], ["Bi", "3b", 0, 0, 0.5], ["O", "18f", 0.007, 0.4683, 0.2486]], "relaxed_in": "r²SCAN", "starting_structure": "a calculated one from the Materials Project"}, "ground_state": {"method": "r²SCAN", "program": "our DFT code", "energy_above_hull_meV_per_atom": 0, "magnetic_order": "none"}, "notes_on_the_results": {"notes": ["The highest energy at which Ba 5p holds most of the states is −10.44 eV, and the next band begins 1.60 eV above that."]}, "run_times": {"this_property": ["Our DFT code, r²SCAN single point with density of states, 2 runs (10 atoms, 5×5×5 k-mesh, 11×11×11 k-mesh for the density of states): 13 to 15 s each on 16 vCPUs (AMD EPYC).", "Of these, the runs added for the analysis of the shells (methods run: r²SCAN) used 3.5 vCPU-minutes.", "Of these, the runs added for the analysis of the band edges (methods run: r²SCAN) used 4.0 vCPU-minutes.", "A calculation may also rest on runs that weren't added for it."]}}